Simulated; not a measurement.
{"formula": "MnPd3In", "space_group": "C2/c", "property": "electric field gradients and quadrupole couplings", "method": {"name": "r²SCAN", "program": "our DFT code", "known_error": "In our tests on 74 crystals, none a known magnet or with a U, 83 quadrupole couplings lay typically 10% from the measured ones, but small ones can be far off, and in four salts with nearly degenerate d orbitals Fe's Mössbauer splittings were mostly 1.6 to 3 times too large."}, "notes": ["The gradients are for atoms at rest. Vzz is the tensor's principal value of largest size. A coupling is the size of eQVzz/h, for the isotope's tabulated quadrupole moment Q (Stone, IAEA, INDC(NDS)-0833, 2021). A site's number counts its element's sites in the structure's order.", "Spin–orbit coupling is left out, which can move the gradients at and beside In. In our tests it moved some heavy elements' by next to nothing, and Bi's in Bi₂Se₃ by over half.", "The gradients are those of the magnetic state, whose order, uneven filling of the orbitals or slight distortion can give a site a gradient or an asymmetry that the structure's symmetry forbids. Where it makes a site's atoms differ, the largest is given. An NQR line leaves out the hyperfine field of that order, which would split it.", "The remaining notes are on the crystal's structure and ground state.", "r²SCAN can give a metal moments that are too large, or that the real one lacks, and can choose the wrong order."], "caution": "Some of these results are doubtful; see the notes after them.", "structure": {"cell": {"a": 4.68, "b": 14.834, "c": 4.683, "beta": 101.9}, "sites": [["Mn", "4e", 0, 0.1423, 0.25], ["Pd", "4e", 0, 0.5541, 0.25], ["Pd", "4e", 0, 0.75, 0.25], ["Pd", "4e", 0, 0.9468, 0.25], ["In", "4e", 0, 0.3533, 0.25]], "relaxed_in": "r²SCAN", "starting_structure": "a calculated one from the Alexandria database"}, "values": {"sites": {"Mn": {"Vzz_1e21_V_per_m2": -1.35, "asymmetry": 0.7, "isotope": "55Mn", "quadrupole_coupling_size_MHz": 10.8, "highest_NQR_line_MHz": 3.01}, "Pd1": {"Vzz_1e21_V_per_m2": 2.21, "asymmetry": 0.3, "isotope": "105Pd", "quadrupole_coupling_size_MHz": 35.3, "highest_NQR_line_MHz": 10.4}, "Pd2": {"Vzz_1e21_V_per_m2": 5.06, "asymmetry": 0.72, "isotope": "105Pd", "quadrupole_coupling_size_MHz": 80.7, "highest_NQR_line_MHz": 22.4}, "Pd3": {"Vzz_1e21_V_per_m2": 2.46, "asymmetry": 0.31, "isotope": "105Pd", "quadrupole_coupling_size_MHz": 39.3, "highest_NQR_line_MHz": 11.6}, "In": {"Vzz_1e21_V_per_m2": -3.64, "asymmetry": 0.23, "Vzz_axis": "at 46° to its shortest bond (to Pd)", "isotope": "115In", "quadrupole_coupling_size_MHz": 67.9, "highest_NQR_line_MHz": 11.3}}}, "ground_state": {"method": "r²SCAN", "program": "our DFT code", "energy_above_hull_meV_per_atom": 45, "magnetic_order": "antiferromagnetic"}, "notes_on_the_results": {"notes": ["By Löwdin's projections, In's p orbital along the axis of Vzz holds 0.84 electrons, and the two across it 0.79 each on average. These counts move charge from anions to cations, so they compare only between sites with like neighbours, and to about 0.03 electron. In our tests an imbalance of under 0.2 electron followed the gradient poorly.", "The gradient at Pd1, Pd2 and Pd3 is what is left of large parts that cancel. In our repeats of gradients over 0.3 × 10²¹ V/m² that passed our other checks, our DFT code's and VASP's sizes differed by over a quarter at 3 of 36 sites of Pd and 12 of 55 of Pt.", "At Mn, Pd1, Pd2 and Pd3, a coarser mesh of k-points may change the gradient by up to a quarter, or by 0.04 × 10²¹ V/m² where it is small.", "The remaining notes are on the crystal's structure and ground state.", "In its magnetic order, a distortion strains the crystal by up to 0.3%, which is averaged out in the structure that is given."]}, "run_times": {"this_property": ["Our DFT code, r²SCAN single point with electric field gradients, 2 runs (20 atoms, spin-polarised): 2.0 min (315 k-points) and 12 min (630 k-points) on 16 vCPUs.", "Our DFT code, r²SCAN single point (20 atoms, 336 k-points, spin-polarised): 6.7 min on 16 vCPUs (Intel Xeon).", "Together these used 5.6 vCPU-hours."]}}